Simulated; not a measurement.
{"formula": "TaVMo2", "space_group": "P4/mmm", "property": "optical response and colour of a metal", "method": {"name": "r²SCAN", "program": "dft", "known_error": "In our tests on 21 metals, its reflectance near 633 nm missed the measured one by 4 percentage points in the median, but by 19 to 28 in copper, TiN and AuAl₂, and in an earlier test by 38 in VN."}, "notes": ["The spectrum is that of independent particles, without local fields or spin–orbit coupling. The free electrons' damping isn't calculated, but taken as 0.1 eV. The transitions between bands are smeared by 0.1 eV, and their lifetimes, which would smooth peaks and dips, are left out.", "A reflectance is a flat surface's at normal incidence, and the colour is that of its mirror reflection in daylight. They and ε are means over polarisations. The film is free-standing and has that mean ε, and the sunlight is AM1.5G. The sphere is far smaller than the wavelength, and a value for a range is a mean over photon energy.", "The lowest plasmon is taken as the first energy at which ε₁ rises through zero with an ε₂ under 2, or under 5 if that zero is sharp. The strongest peak of energy loss can lie far higher. Over 8 eV ε₁ often grazes zero, so the plasmon can be many eV wide, and another zero could have counted. Its energy hasn't been tested against measurement."], "structure": {"cell": {"a": 3.143, "c": 6.278}, "sites": [["Ta", "1a", 0, 0, 0], ["V", "1b", 0, 0, 0.5], ["Mo", "2h", 0.5, 0.5, 0.2603]], "relaxed_in": "r²SCAN", "starting_structure": "a calculated one from the Alexandria database"}, "values": {"unscreened_plasma_energy_of_free_electrons_eV": 7.75, "polarisation_of_plasmon_and_onset": "none, as they are those of the mean ε", "lowest_plasmon_eV": 11.39, "interband_onset_eV": null, "reflectance_percent": {"450 nm": 56, "550 nm": 57, "633 nm": 55, "650 nm": 56}, "permittivity_at_633_nm": {"ε1": 0.23, "ε2": 22}, "interband_ε2": {"0.5 eV": 52, "0.75 eV": 35, "1 eV": 29, "1.25 eV": 27, "1.5 eV": 27, "2 eV": 22, "3 eV": 22, "5 eV": 17}, "colour_CIELAB": {"L*": 80, "a*": -1, "b*": 0, "C*": 1}, "sunlight_absorbed_by_an_opaque_piece_percent": 33, "daylight_through_a_10_nm_film_percent": 17, "width_of_hyperbolic_range_eV": 0.0, "absorption_of_a_small_sphere_in_water_um2_per_um3": {"400 to 700 nm": 11, "700 to 1350 nm": 4.2}, "mean_interband_ε2_from_800_to_2500_nm": 32}, "ground_state": {"method": "r²SCAN", "program": "dft", "energy_above_hull_meV_per_atom": 41, "magnetic_order": "none"}, "notes_on_the_results": {"notes": ["The free electrons' plasma energy is 7.75 eV (7.8 across c and 7.7 along c). The mean ε₁ first rises through zero at 1.95 eV, but with an ε₂ of 22 that is too damped to count as a plasmon. The lowest zero that is sharp, or has little loss, is the plasmon at 11.39 eV.", "The mean ε₂ of the transitions between bands is already over 1 at 0.3 eV, the lowest energy that is looked at, so no onset is given. A clear window, in which it stays under 1 just above the plasmon, is looked for only where the plasmon lies under 5 eV.", "The absorption of a small sphere of it in water has no strong, clear peak between 0.5 and 5 eV, but rises to 29 μm² per μm³ by 5 eV. The sphere's plasmon needs ε₁ near −3.5 and a small ε₂.", "From 2.35 eV to 2.74 eV, ε₁ is negative for one polarisation and positive for another, and that is the widest of several such stretches. But to count as hyperbolic it has to be larger in size than ε₂ in both, and no such range is 0.05 eV wide. Within that stretch it comes nearest at 2.39 eV, where ε is 0.59 + 25i across c and −0.59 + 26i along c."]}, "run_times": {"this_property": ["r²SCAN single point with independent-particle optics (4 atoms, 968 k-points, 484-point k-mesh for the optics, 68 bands, k·p interpolation between the k-points): 32 s on 4 vCPUs (AMD EPYC)."]}}